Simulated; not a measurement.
{"formula": "NbRuP", "space_group": "Pnma", "property": "orbital make-up of the electronic states", "method": {"name": "r²SCAN, with Löwdin's projections of the states", "program": "our DFT code", "known_error": "In our tests on 61 crystals, our DFT code and VASP agreed within 0.05 eV on a centre and 1 point on a share nine times in ten, but another choice of orbitals often changes a share by 10 to 60% of itself, and typically moves a centre by 0.1 eV, or by 0.3 for an early metal's d and 0.7 for a metal's p."}, "notes": ["Our DFT code projects the states on free atoms' orbitals, made orthogonal by Löwdin's method, and our own script averages over energy, so counts and shares are approximate.", "A shell's centre is the mean energy of the middle 80% of its filled states, over all its element's atoms, and its marks are the means around their 10% and 90% points. Its count includes its share of the bonds, so a formally empty shell has one too.", "Energies are from the Fermi level, and states are counted down to −12 eV, or −17 for Nb 4d and P 3p. A shell may have gaps between its marks, so its centre is a mean and needn't be a level. Weight in a distant band can pull a mark far out, and the centre too.", "Densities of states are of both spins, and are converged to about 5%, except beside narrow peaks and in dips. Those at the Fermi level are averaged over about 0.1 eV, so beside a steep edge they take in its tail.", "The rest of the states lies in shells that aren't named, such as most elements' outer s, or in no orbital, as between the atoms. Most metals' empty p shells aren't projected on, so their neighbours' counts and shares take in part of that weight."], "structure": {"cell": {"a": 6.344, "b": 3.718, "c": 7.166}, "sites": [["Nb", "4c", 0.0241, 0.25, 0.172], ["Ru", "4c", 0.1448, 0.25, 0.5625], ["P", "4c", 0.27, 0.25, 0.8758]], "relaxed_in": "r²SCAN", "starting_structure": "a calculated one from the Materials Project"}, "values": {"filled_shells": {"Nb 4d": {"electrons_per_atom": 4.3, "centre_eV": -3.08, "lower_mark_eV": -7.5, "upper_mark_eV": -0.7}, "Ru 4d": {"electrons_per_atom": 7.3, "centre_eV": -3.18, "lower_mark_eV": -6.2, "upper_mark_eV": -0.9}, "P 3p": {"electrons_per_atom": 3.4, "centre_eV": -5.59, "lower_mark_eV": -7.2, "upper_mark_eV": -2.4}}, "states_at_the_fermi_level_per_eV_per_atom": 0.22, "mean_states_per_eV_per_atom_in_ranges_from_the_fermi_level": {"−1.5 to 0 eV": 0.67, "−0.3 to 0 eV": 0.27, "0 to 0.3 eV": 0.32, "0 to 1.5 eV": 0.59}, "shares_at_the_fermi_level_percent": {"Nb 4d": 53, "Ru 4d": 37, "P 3p": 5, "the rest": 5}, "states_at_the_fermi_level_per_eV_per_atom_of_its_element": {"Nb 4d": 0.36, "Ru 4d": 0.25, "P 3p": 0.033}}, "ground_state": {"method": "r²SCAN", "program": "our DFT code", "energy_above_hull_meV_per_atom": 0, "magnetic_order": "none"}, "notes_on_the_results": {"notes": ["Within 1.5 eV of the Fermi level the density of states, per eV and atom and averaged over about 0.1 eV, is highest (0.99) at the lower end of that range. Within 1.5 eV of the Fermi level it is lowest (0.22) at +0.05 eV."]}, "run_times": {"this_property": ["Our DFT code, r²SCAN single point with density of states (12 atoms, 300 k-points, 1,782-point k-mesh for the density of states): 16 s on 16 vCPUs (AMD EPYC)."]}}